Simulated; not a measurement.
{"formula": "Y3ZrFe8", "space_group": "R3m", "property": "orbital make-up of the electronic states", "method": {"name": "r²SCAN, with Löwdin's projections of the states", "program": "our DFT code", "known_error": "In our tests on 61 crystals, our DFT code and VASP agreed within 0.05 eV on a centre and 1 point on a share nine times in ten, but another choice of orbitals often changes a share by 10 to 60% of itself, and typically moves a centre by 0.1 eV, or by 0.3 for an early metal's d and 0.7 for a metal's p."}, "notes": ["Our DFT code projects the states on free atoms' orbitals, made orthogonal by Löwdin's method, and our own script averages over energy, so counts and shares are approximate.", "A shell's centre is the mean energy of the middle 80% of its filled states, over all its element's atoms, and its marks are the means around their 10% and 90% points. Its count includes its share of the bonds, so a formally empty shell has one too.", "Energies are from the Fermi level, and states are counted down to −12 eV, or −17 for Y 4d and Zr 4d. A shell may have gaps between its marks, so its centre is a mean and needn't be a level. Weight in a distant band can pull a mark far out, and the centre too.", "Densities of states are of both spins, and are converged to about 5%, except beside narrow peaks and in dips. Those at the Fermi level are averaged over about 0.1 eV, so beside a steep edge they take in its tail.", "The rest of the states lies in shells that aren't named, such as most elements' outer s, or in no orbital, as between the atoms. Most metals' empty p shells aren't projected on, so their neighbours' counts and shares take in part of that weight.", "The d shell of Y is wide enough to take in part of the neighbours' states, so its weight in the filled states and at the Fermi level can be too high.", "The remaining notes are on the crystal's structure and ground state.", "r²SCAN puts the magnetic metals Cr, Fe and Co too low in energy beside many of their compounds, so one that has been made can seem unstable, most of all where that element is among its competing phases.", "r²SCAN can give a metal moments that are too large, or that the real one lacks, and can choose the wrong order."], "values": {"filled_shells": {"Y 4d": {"electrons_per_atom": 2.4, "centre_eV": -1.77, "lower_mark_eV": -3.9, "upper_mark_eV": -0.3}, "Zr 4d": {"electrons_per_atom": 3.1, "centre_eV": -1.81, "lower_mark_eV": -3.7, "upper_mark_eV": -0.4}, "Fe 3d": {"electrons_per_atom": 6.8, "centre_eV": -2.05, "lower_mark_eV": -3.5, "upper_mark_eV": -0.5}}, "states_at_the_fermi_level_per_eV_per_atom": 0.61, "mean_states_per_eV_per_atom_in_ranges_from_the_fermi_level": {"−1.5 to 0 eV": 1.44, "−0.3 to 0 eV": 1.27, "0 to 0.3 eV": 0.26, "0 to 1.5 eV": 0.66}, "shares_at_the_fermi_level_percent": {"Fe 3d": 53, "Y 4d": 17, "Zr 4d": 5, "the rest": 25}, "states_at_the_fermi_level_per_eV_per_atom_of_its_element": {"Y 4d": 0.41, "Zr 4d": 0.36, "Fe 3d": 0.49}}, "structure": {"cell": {"a": 5.154, "c": 25.287}, "sites": [["Y", "3a", 0, 0, 0], ["Y", "3a", 0, 0, 0.1251], ["Y", "3a", 0, 0, 0.5004], ["Zr", "3a", 0, 0, 0.6252], ["Fe", "3a", 0, 0, 0.3124], ["Fe", "3a", 0, 0, 0.8127], ["Fe", "9b", 0.1659, 0.8341, 0.8975], ["Fe", "9b", 0.1678, 0.8322, 0.3942]], "relaxed_in": "r²SCAN", "starting_structure": "a calculated one from the Alexandria database"}, "ground_state": {"method": "r²SCAN", "program": "our DFT code", "energy_above_hull_meV_per_atom": 44, "magnetic_order": "ferrimagnetic"}, "notes_on_the_results": {"notes": ["Within 1.5 eV of the Fermi level the density of states, per eV and atom and averaged over about 0.1 eV, is highest (2.12) at −0.60 eV. It stays above half of that from −1.18 to −0.08 eV. Within 1.5 eV of the Fermi level it is lowest (0.21) at +0.20 eV."]}, "run_times": {"this_property": ["Our DFT code, r²SCAN single point with density of states (12 atoms, 8×8×8 k-mesh, 15×15×15 k-mesh for the density of states, spin-polarised): 2.9 min on 16 vCPUs (AMD EPYC)."]}}